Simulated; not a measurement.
{"formula": "Ba2AgAu", "space_group": "Pmc2_1", "property": "optical response and colour of a metal", "method": {"name": "r²SCAN", "program": "dft", "known_error": "In our tests on 21 metals, its reflectance near 633 nm missed the measured one by 4 percentage points in the median, but by 19 to 28 in copper, TiN and AuAl₂, and in an earlier test by 38 in VN."}, "notes": ["The spectrum is that of independent particles, without local fields or spin–orbit coupling. The free electrons' damping isn't calculated, but taken as 0.1 eV. The transitions between bands are smeared by 0.1 eV, and their lifetimes, which would smooth peaks and dips, are left out.", "A reflectance is a flat surface's at normal incidence, and the colour is that of its mirror reflection in daylight. They and ε are means over polarisations. The film is free-standing and has that mean ε, and the sunlight is AM1.5G. The sphere is far smaller than the wavelength, and a value for a range is a mean over photon energy.", "r²SCAN puts the filled d bands of Ag and Au too high, so any transitions from them begin too low, in a true metal by some tenths of an eV.", "The lowest plasmon is taken as the first energy at which ε₁ rises through zero with an ε₂ under 2, or under 5 if that zero is sharp. The strongest peak of energy loss can lie far higher."], "values": {"unscreened_plasma_energy_of_free_electrons_eV": 2.62, "least_unscreened_plasma_energy_over_polarisations_eV": 2.48, "polarisation_of_plasmon_and_onset": "along a", "lowest_plasmon_eV": 7.25, "interband_onset_eV": null, "reflectance_percent": {"450 nm": 43, "550 nm": 48, "633 nm": 53, "650 nm": 54}, "permittivity_at_633_nm": {"ε1": -4.5, "ε2": 9.9}, "interband_ε2": {"0.5 eV": 49, "0.75 eV": 37, "1 eV": 32, "1.25 eV": 22, "1.5 eV": 13, "2 eV": 9.4, "3 eV": 5.4, "5 eV": 4.2}, "plasmonic_quality_−ε1/ε2_at_633_nm": 0.45, "colour_CIELAB": {"L*": 76, "a*": 2, "b*": 5, "C*": 6}, "sunlight_absorbed_by_an_opaque_piece_percent": 44, "daylight_through_a_10_nm_film_percent": 45, "width_of_hyperbolic_range_eV": 0.0, "absorption_of_a_small_sphere_in_water_um2_per_um3": {"400 to 700 nm": 36, "700 to 1350 nm": 8.1}, "mean_interband_ε2_from_800_to_2500_nm": 30}, "structure": {"cell": {"a": 4.946, "b": 6.533, "c": 8.59}, "sites": [["Ba", "2a", 0, 0.1124, 0], ["Ba", "2b", 0.5, 0.3784, 0.3652], ["Ag", "2a", 0, 0.3716, 0.6504], ["Au", "2b", 0.5, 0.1287, 0.7204]], "relaxed_in": "r²SCAN", "starting_structure": "a calculated one from the Open Quantum Materials Database"}, "ground_state": {"method": "r²SCAN", "program": "dft", "energy_above_hull_meV_per_atom": 0, "magnetic_order": "none"}, "notes_on_the_results": {"notes": ["The free electrons' plasma energy is 2.62 eV (2.9 along a, 2.5 along b and 2.5 along c). The plasmon is given for light polarised along a, where the crystal conducts best. That polarisation's ε₁ first rises through zero at 4.12 eV, but with an ε₂ of 2.9 that is too damped to count as a plasmon. With such a loss a zero counts only if its width is under a fifth of its energy, and this one's width is 1.11 eV. The lowest zero that is sharp, or has little loss, is the plasmon at 7.25 eV. By axis, the lowest plasmons are: 7.25 eV (a zero at 4.12 eV is too damped) along a, 7.17 eV (a zero at 0.50 eV is too damped) along b and 7.59 eV (a zero at 3.16 eV is too damped) along c.", "Up to 8 eV, the mean ε₂ of the transitions between bands has a local peak of 5.1 at 5.4 eV. For light polarised along a, the ε₂ of the transitions between bands is already over 1 at 0.3 eV, the lowest energy that is looked at, so no onset is given. A clear window, in which it stays under 1 just above the plasmon, is looked for only where the plasmon lies under 5 eV.", "At 633 nm, depending on the polarisation, it reflects 58% along a, 49% along b and 54% along c, a contrast of 8 points by the unrounded values.", "Between 0.5 and 5 eV, a small sphere of it in water absorbs with its most prominent peak at 3.80 eV, where its cross-section for each volume is 67 μm² per μm³ and ε is −0.85 + 3.0i for the polarisation that absorbs most. The sphere's plasmon needs ε₁ near −3.5 and a small ε₂.", "From 3.16 eV to 3.76 eV, ε₁ is negative for one polarisation and positive for another, and that is the widest of several such stretches. But to count as hyperbolic it has to be larger in size than ε₂ in both, and no such range is 0.05 eV wide. Within that stretch it comes nearest at 3.56 eV, where ε is −0.57 + 3.9i along a, −1.6 + 3.4i along b and 1.3 + 4.1i along c."]}, "run_times": {"this_property": ["r²SCAN single point with independent-particle optics (8 atoms, 224 k-points, 112-point k-mesh for the optics, 154 bands, k·p interpolation between the k-points): 2.4 min on 4 vCPUs (AMD EPYC)."]}}